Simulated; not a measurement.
{"formula": "ScWN3", "space_group": "R3c", "property": "point defect", "of": {"defect": "N vacancy"}, "method": {"name": "HSE06 supercell at one k-point, with the atoms held where r²SCAN left them after a search in PBEsol, and corrected for its size", "program": "VASP 6.6.1, with our DFT code for the band gap and the permittivities, and pydefect 0.10.1 for the correction", "known_error": "Seven anion vacancies' levels were 0.5 eV from measured ones on average."}, "notes": ["Charges from +3 to +1 were calculated, in a supercell of 80 atoms whose images lie 10.6 Å apart. There, at one mean-value k-point, away from Γ, VASP relaxed five defect structures with PBEsol, and then, with r²SCAN, the best at each charge that the defect held. A relaxation stops, often at its first step in the second functional, once it is predicted to gain under 4 meV more in the first or 8 meV in the second, and that gain is counted. One that runs out of steps may have up to 50 meV left. The size correction (after Kumagai and Oba) uses a static permittivity of 23 to 90 by axis.", "The remaining notes are on the crystal's structure and ground state.", "The gap in r²SCAN is typically 20 to 30% too narrow, by our tests.", "With spin–orbit coupling a gap in r²SCAN is usually too narrow, so it needn't be nearer the real one than the gap without."], "caution": "Some of these results are doubtful; see the notes after them.", "values": {"host_band_gap_eV": 2.44, "stable_charges": null, "transition_levels": [{"charges": "+3/+1", "above_valence_band_eV": null, "below_conduction_band_eV": null}, {"charges": "+1/0", "above_valence_band_eV": null, "below_conduction_band_eV": null}]}, "structure": {"cell": {"a": 5.318, "c": 14.16}, "sites": [["Sc", "6a", 0, 0, 0], ["W", "6a", 0, 0, 0.2207], ["N", "18b", 0.0545, 0.3402, 0.2782]], "relaxed_in": "r²SCAN", "starting_structure": "a calculated one from the Alexandria database"}, "ground_state": {"method": "r²SCAN", "program": "our DFT code", "energy_above_hull_meV_per_atom": 49, "magnetic_order": "none"}, "notes_on_the_results": {"notes": ["VASP then ran HSE06 on two of the defect's structures and on the perfect cell, with the atoms held. Those are the states that were stable in r²SCAN or might become so, and the hybrid hasn't tested any other charge. The valence-band top is the perfect cell's highest level, moved by r²SCAN's step from its k-point to the true top, and the gap of 2.4 eV is HSE06's by our DFT code. These values leave out spin–orbit coupling, which narrows the ground state's gap by 0.11 eV.", "The study in r²SCAN has these doubts. No charge more negative than +1 was calculated. The defect may rearrange again to take more carriers, so which of those are stable isn't known. The hybrid ran only on its structures, so a level beside a charge of 0 isn't settled here either.", "A carrier is widely spread in the hybrid. In so small a cell its exchange with itself and the size correction then make its level too deep, so that isn't settled.", "As the Fermi level rises through the gap, the defect's charge seems to go from +3 to +1, then 0. (+3/+1) isn't settled, and came out 2.16 eV above the valence-band top and 0.28 eV below the conduction-band bottom. It takes more than one electron at once (negative U), and there the charge +2 lies 0.26 eV higher by a hydrogen-like estimate. (+1/0) is shallow: no supercell had that charge, and a hydrogen-like model with a calculated band mass of 0.6 free-electron masses binds it by under 0.01 eV. No negative state was found to be stable in the gap.", "Counting from the valence-band top, the study from r²SCAN's energies, in the same gap, has (+3/+1) at 2.33 eV; (+1/0) shallow, under 0.01 eV from the conduction-band bottom by a hydrogen-like model. Not all of that study's levels are settled.", "At a charge of +3, its 2 nearest W (at first 1.87 to 2.24 Å away) move by 0.1 to 0.5 Å outwards, and its 2 nearest Sc (at first 2.19 to 2.27 Å away) move about 0.25 Å outwards. At a charge of +1, its 2 nearest W (at first 1.87 to 2.24 Å away) move by 0.1 to 0.4 Å outwards, and its 2 nearest Sc (at first 2.19 to 2.27 Å away) move about 0.1 Å outwards.", "At a charge of +1 a carrier has a wide orbital, which in so small a cell gains up to 0.14 eV too much by exchange with itself, so it may be bound that much less.", "No run was made at a charge of 0, so a deeper state there isn't ruled out. No run was made at a negative charge, since the search stops where PBEsol shows no level of the defect's own for more electrons, so such a state isn't ruled out.", "HSE06 often makes so wide a gap too narrow, by a few tenths of an eV or, in the widest, by over 2 eV, so levels may lie further from one edge or both than is given, and one just inside the true gap may be missed."]}, "run_times": {"this_property": ["Our DFT code, r²SCAN single point (10 atoms, 108 k-points): 9 s on 4 vCPUs (AMD EPYC).", "Our DFT code, HSE06 single point with band energies (10 atoms, 108 k-points, bands at 4 k-points): 41 s on 16 vCPUs (AMD EPYC).", "Our DFT code, r²SCAN single point with band energies (10 atoms, 196 k-points, bands at 4 k-points): 10 s on 4 vCPUs (AMD EPYC).", "Our DFT code, r²SCAN DFPT Γ-point phonons, permittivity and Born charges with their ground state (10 atoms, 5×5×5 k-mesh, further k-points of its own for the field's response): 23 s on 16 vCPUs (AMD EPYC).", "pydefect, finite-size charge corrections, 9 runs: 2 to 3 s each on 4 vCPUs, summing to 25 s.", "Its runs, timed or not, include those on the perfect crystal, and the semilocal search for the defect's structures."]}}